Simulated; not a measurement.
{"material": "amorphous SiO₂/largely crystalline HfO₂ with an oxide layer of 50% Al and 50% Ca, at 3.6×10¹⁴ cations/cm²", "family": "thinner and thicker dipole layers between amorphous silica and largely crystalline hafnia", "design": {"dopant": "Al", "codopant": "Ca", "share": 50, "cations": 4}, "added_cations_1e14_per_cm2": {"Al": 1.81, "Ca": 1.81}, "method": "Learned potentials made this structure. NEP89 quenched the two films, and PET-MAD relaxed them, and then, with every mass set to 25 u, melted the middle of the stack at 5000 K, held it at 3200 K for 4.5 ps, cooled it to 1400 K in 9 ps and then to 100 K, and relaxed it. r²SCAN at 500 eV (PAW, Γ point, dipole correction) then relaxed it for up to 12 steps, towards 0.12 eV/Å. Atoms tagged 0 stayed where the potentials put them, and those tagged 2 moved as one body. The undoped stacks' and crystalline oxides' values were calculated beforehand in the DFT code, with the same PAW files. A threshold shift is the vacuum step of a blank, which is the same stack with a layer of HfO₂, less this stack's. The blank's layer has as many cations as this one. What HSE06 adds to the blank is taken from a blank with eight. No cell was tested for whether bonds still join the silica to the hafnia.", "check_against_measurements": "At this dose the method failed its check. With La, Al and Y, mean shifts from the blank were 0.165 V off, where predicting no shift gives 0.166, though the three came out in the measured order. From the stack with no layer, which wasn't the check's zero, they were 0.05 V off. The measured values were interpolated or scaled from other doses, and the other elements and quantities are unchecked at this one. Measured with Al alone, in other stacks: +40 mV for each 10¹⁴/cm² (Suarez-Segovia et al., IEEE Electron Device Letters), and +0.12 V for 0.56 nm of its oxide (Zheng et al., IEEE Transactions on Electron Devices, 2022). No measured shift was compared for Ca.", "limits": "There is no silicon channel, gate metal or fixed charge, and the layer was put at the interface by hand. The potentials have no explicit long-range electrostatics. PET-MAD's energies favour large dipoles more than r²SCAN's do, so it probably exaggerates differences between layers. The slab's free faces can set its gap. The melt's height is fixed by an assumed volume for each oxide, which the added thickness mostly repeats.", "note": "This is one small glass. Its step scatters from glass to glass by 0.6 to 1.2 V, depending on the layer, so only the mean of many is a prediction. A state's shares are as the DFT code divides it among the atoms, and another division would give other shares.", "zero_of_the_shifts": "The blank only adds HfO₂ to HfO₂, which should shift nothing, yet its vacuum step lies 0.21 ± 0.05 V from that of the stack with no layer, for an unknown cause. So the zero of these shifts is unsure by about that much, and those from the blank were mostly more negative than the measured ones.", "threshold_shift_of_all_cells_V": {"mean": -0.305, "standard_error": 0.076, "cells": 128, "mean_from_the_stack_with_no_layer": -0.091}, "r2SCAN": {"vacuum_step_hafnia_less_silica_eV": -1.067, "slab_gap_eV": 4.286, "highest_filled_state_shares": {"O": 0.95, "Si": 0.03, "Hf": 0.01, "Al": 0.0, "Ca": 0.01}, "lowest_empty_state_shares": {"O": 0.43, "Si": 0.0, "Hf": 0.56, "Al": 0.0, "Ca": 0.01}, "threshold_shift_V": 0.306, "largest_force_left_eV_per_angstrom": 0.1, "dopants": {"Al": {"effective_coordination_number": 3.92, "oxygen_bond_angstrom": 1.774, "share_of_its_oxygens_on_Si": 0.57, "share_of_its_oxygens_on_Hf": 0.57}, "Ca": {"effective_coordination_number": 4.45, "oxygen_bond_angstrom": 2.318, "share_of_its_oxygens_on_Si": 0.6, "share_of_its_oxygens_on_Hf": 0.5}}, "Si_O_Si_bridges": 43, "oxygens_on_one_Si": 10, "O_O_bonds": 0}, "structure_from_the_learned_potentials": {"cell_angstrom": [10.5, 10.5, 28.0], "elements": "O Si O O O Si Si Si Si O O Si O O Si O O Si O O O Si O O O O O Si Si Si O O O O O Si O Si O Si O O O Si Si O O O Si Si O O Si O Si O O O O O O Si O O Si O O O O O O Si Hf O O Hf O Hf O Hf O O Hf O Hf O O O O O Hf Hf Hf O O Hf O O O Hf O Hf O Hf O O O O Hf Hf Hf Hf O Hf O O O Hf O O O O O Hf O Hf O O O O Hf O O O O Hf O O O O O Hf O O O Al Ca O O Al Ca O O", "tags": "000101101000011110101101111000110100010111000001100111101000011001010111222211211122221111112221221122221111221112222112212122111112211121222211111111111", "positions_angstrom": [[9.705, 2.914, 5.434], [5.353, 4.503, 6.844], [2.316, 9.972, 5.958], [7.902, 3.14, 10.968], [0.91, 6.389, 7.774], [8.229, 5.532, 13.519], [5.0, 10.134, 12.003], [0.956, 6.766, 6.175], [2.193, 4.802, 10.779], [6.154, 0.969, 8.04], [7.594, 1.298, 5.872], [10.492, 2.656, 8.584], [0.578, 3.699, 7.488], [7.13, 8.146, 10.568], [4.738, 3.677, 9.823], [2.008, 6.48, 10.596], [2.28, 10.176, 10.239], [9.18, 1.547, 6.21], [5.259, 10.254, 10.359], [6.654, 5.392, 6.465], [1.501, 6.831, 13.766], [2.195, 9.779, 11.815], [1.204, 1.643, 8.962], [0.887, 8.816, 11.965], [7.793, 7.024, 12.983], [4.816, 1.041, 12.707], [9.391, 5.707, 14.7], [7.882, 5.614, 7.47], [3.874, 9.891, 6.495], [2.011, 6.292, 8.96], [0.862, 6.289, 16.645], [8.152, 5.874, 10.592], [5.508, 2.968, 6.327], [1.351, 4.232, 11.999], [10.183, 0.298, 5.861], [0.75, 9.684, 6.424], [4.953, 0.424, 5.792], [8.214, 7.27, 9.752], [9.308, 1.839, 7.809], [1.438, 3.14, 15.409], [10.194, 10.447, 10.291], [5.88, 4.382, 10.728], [0.666, 5.363, 5.352], [6.073, 1.426, 6.474], [3.725, 6.947, 6.657], [9.153, 5.271, 6.626], [5.13, 4.514, 8.466], [2.087, 4.639, 9.169], [9.404, 3.176, 11.526], [10.303, 4.247, 6.167], [4.221, 5.457, 6.2], [10.174, 3.306, 10.062], [1.01, 0.112, 9.352], [8.794, 9.28, 12.228], [7.399, 4.486, 10.261], [3.804, 10.355, 8.059], [9.34, 4.64, 12.475], [2.442, 7.147, 5.721], [4.506, 8.368, 6.42], [0.769, 9.697, 8.057], [0.193, 8.203, 5.958], [7.428, 8.383, 12.173], [6.179, 9.23, 12.703], [7.91, 7.113, 8.121], [4.909, 0.551, 9.009], [3.594, 4.005, 10.999], [7.689, 4.542, 8.692], [4.495, 2.107, 9.527], [3.37, 6.848, 8.254], [3.644, 9.19, 12.179], [9.673, 7.906, 10.094], [9.998, 9.104, 11.174], [1.088, 6.488, 22.21], [1.08, 2.486, 20.642], [1.088, 5.011, 20.826], [4.586, 1.234, 22.222], [1.847, 0.836, 17.659], [3.087, 9.901, 17.038], [2.838, 5.338, 22.642], [1.061, 2.415, 18.564], [6.454, 3.648, 19.044], [8.417, 9.121, 16.851], [6.335, 3.897, 21.116], [6.338, 0.086, 22.648], [1.084, 1.231, 22.222], [8.084, 10.265, 20.828], [9.796, 1.283, 18.233], [2.793, 3.464, 18.977], [5.197, 2.966, 16.498], [9.83, 6.429, 18.747], [8.154, 2.55, 18.492], [4.647, 3.695, 18.261], [8.086, 6.487, 22.212], [4.583, 7.735, 20.634], [1.086, 10.266, 20.82], [9.655, 5.163, 17.168], [2.835, 2.528, 22.596], [8.081, 2.488, 20.636], [1.045, 8.775, 16.97], [10.007, 10.141, 17.116], [6.338, 7.777, 22.59], [8.085, 1.236, 22.22], [4.587, 10.262, 20.833], [2.836, 3.896, 21.12], [8.303, 3.657, 16.853], [2.319, 1.835, 15.07], [10.373, 0.458, 15.091], [6.969, 4.712, 13.937], [6.336, 9.149, 21.118], [9.835, 9.152, 21.106], [4.362, 7.289, 18.52], [0.594, 5.12, 13.668], [7.762, 1.47, 14.818], [4.587, 6.482, 22.217], [2.83, 7.78, 22.587], [9.828, 2.532, 22.598], [8.082, 7.737, 20.627], [1.065, 7.409, 18.578], [2.996, 8.981, 18.893], [9.837, 5.342, 22.64], [4.585, 5.011, 20.827], [7.081, 1.093, 17.747], [9.836, 7.783, 22.577], [1.968, 7.534, 15.508], [4.583, 2.484, 20.637], [2.835, 9.148, 21.112], [0.972, 3.534, 16.897], [0.003, 3.146, 14.605], [9.897, 3.771, 18.951], [6.233, 8.285, 18.824], [8.141, 7.829, 18.367], [9.837, 0.088, 22.638], [6.336, 5.336, 22.64], [9.904, 9.007, 18.961], [4.791, 0.012, 16.388], [6.24, 1.286, 16.042], [2.831, 0.086, 22.641], [2.36, 9.516, 15.064], [8.086, 5.015, 20.825], [1.088, 7.737, 20.623], [6.333, 2.528, 22.591], [9.834, 3.899, 21.121], [4.956, 5.521, 17.694], [7.97, 6.298, 17.102], [1.876, 0.594, 12.733], [1.523, 0.39, 14.433], [6.529, 4.922, 16.037], [9.657, 1.955, 12.5], [2.671, 6.351, 18.946], [9.362, 1.734, 14.229], [3.318, 2.549, 12.926], [3.628, 7.798, 16.631], [2.212, 4.359, 14.677]]}, "structure_after_r2SCAN": {"cell_angstrom": [10.5, 10.5, 28.0], "elements": "O Si O O O Si Si Si Si O O Si O O Si O O Si O O O Si O O O O O Si Si Si O O O O O Si O Si O Si O O O Si Si O O O Si Si O O Si O Si O O O O O O Si O O Si O O O O O O Si Hf O O Hf O Hf O Hf O O Hf O Hf O O O O O Hf Hf Hf O O Hf O O O Hf O Hf O Hf O O O O Hf Hf Hf Hf O Hf O O O Hf O O O O O Hf O Hf O O O O Hf O O O O Hf O O O O O Hf O O O Al Ca O O Al Ca O O", "tags": "000101101000011110101101111000110100010111000001100111101000011001010111222211211122221111112221221122221111221112222112212122111112211121222211111111111", "positions_angstrom": [[9.705, 2.914, 5.434], [5.353, 4.503, 6.844], [2.316, 9.972, 5.958], [8.061, 3.181, 11.08], [0.91, 6.389, 7.774], [8.426, 5.62, 13.496], [5.018, 10.103, 11.952], [0.956, 6.766, 6.175], [2.259, 4.858, 10.792], [6.154, 0.969, 8.04], [7.594, 1.298, 5.872], [10.492, 2.656, 8.584], [0.578, 3.699, 7.488], [7.147, 8.144, 10.55], [4.782, 3.654, 9.806], [2.046, 6.523, 10.591], [2.281, 10.212, 10.27], [9.18, 1.547, 6.21], [5.286, 10.206, 10.313], [6.654, 5.392, 6.465], [1.757, 6.966, 13.939], [2.216, 9.767, 11.839], [1.204, 1.643, 8.962], [0.897, 8.815, 11.956], [7.836, 7.047, 12.943], [4.845, 1.038, 12.584], [9.606, 5.938, 14.606], [7.882, 5.614, 7.47], [3.874, 9.891, 6.495], [2.011, 6.292, 8.96], [1.413, 6.313, 16.851], [8.178, 5.867, 10.588], [5.508, 2.968, 6.327], [1.494, 4.306, 12.07], [10.183, 0.298, 5.861], [0.75, 9.684, 6.424], [4.953, 0.424, 5.792], [8.232, 7.264, 9.749], [9.308, 1.839, 7.809], [1.795, 3.264, 15.478], [10.198, 10.457, 10.288], [5.973, 4.229, 10.718], [0.666, 5.363, 5.352], [6.073, 1.426, 6.474], [3.725, 6.947, 6.657], [9.153, 5.271, 6.626], [5.13, 4.514, 8.466], [2.075, 4.65, 9.194], [9.579, 3.263, 11.599], [10.303, 4.247, 6.167], [4.221, 5.457, 6.2], [10.255, 3.335, 10.072], [1.018, 0.115, 9.356], [8.799, 9.315, 12.206], [7.487, 4.443, 10.28], [3.804, 10.355, 8.059], [9.544, 4.753, 12.47], [2.442, 7.147, 5.721], [4.506, 8.368, 6.42], [0.769, 9.697, 8.057], [0.193, 8.203, 5.958], [7.449, 8.4, 12.15], [6.185, 9.214, 12.684], [7.91, 7.113, 8.121], [4.909, 0.551, 9.009], [3.668, 4.073, 10.963], [7.689, 4.542, 8.692], [4.471, 2.09, 9.531], [3.37, 6.848, 8.254], [3.67, 9.152, 12.141], [9.689, 7.904, 10.097], [10.009, 9.112, 11.17], [1.723, 6.542, 22.417], [1.714, 2.54, 20.849], [1.722, 5.065, 21.033], [5.221, 1.288, 22.43], [2.302, 0.862, 17.75], [3.588, 9.952, 17.143], [3.472, 5.392, 22.85], [1.671, 2.468, 18.741], [7.058, 3.744, 19.259], [9.013, 9.214, 17.104], [6.97, 3.951, 21.323], [6.972, 0.14, 22.856], [1.719, 1.285, 22.429], [8.718, 10.319, 21.035], [10.368, 1.35, 18.504], [3.402, 3.503, 19.148], [5.775, 3.148, 16.776], [10.504, 6.492, 19.066], [8.726, 2.594, 18.712], [5.254, 3.947, 18.493], [8.721, 6.541, 22.42], [5.217, 7.789, 20.842], [1.721, 10.32, 21.028], [10.306, 5.19, 17.557], [3.469, 2.582, 22.804], [8.716, 2.541, 20.844], [1.578, 8.796, 17.132], [10.603, 10.238, 17.34], [6.973, 7.831, 22.797], [8.72, 1.29, 22.428], [5.222, 10.316, 21.041], [3.471, 3.95, 21.328], [8.923, 3.731, 17.104], [2.644, 1.961, 15.042], [10.769, 0.588, 15.286], [7.258, 4.748, 14.052], [6.97, 9.203, 21.325], [10.47, 9.206, 21.314], [4.993, 7.455, 18.682], [0.809, 5.267, 13.749], [8.142, 1.595, 14.973], [5.221, 6.536, 22.425], [3.464, 7.834, 22.795], [10.463, 2.586, 22.806], [8.716, 7.791, 20.835], [1.718, 7.485, 18.789], [3.578, 9.077, 19.054], [10.472, 5.396, 22.847], [5.22, 5.065, 21.034], [7.624, 1.178, 17.96], [10.471, 7.836, 22.785], [2.445, 7.571, 15.647], [5.217, 2.537, 20.844], [3.469, 9.202, 21.32], [1.483, 3.549, 17.036], [0.304, 3.309, 14.769], [10.533, 3.822, 19.183], [6.871, 8.394, 19.044], [8.781, 7.91, 18.596], [10.472, 0.142, 22.845], [6.971, 5.39, 22.848], [10.554, 9.078, 19.174], [5.256, 0.169, 16.518], [6.724, 1.44, 16.293], [3.466, 0.139, 22.848], [2.795, 9.596, 15.196], [8.72, 5.068, 21.032], [1.723, 7.79, 20.831], [6.968, 2.582, 22.799], [10.469, 3.953, 21.329], [5.676, 5.738, 17.872], [8.663, 6.363, 17.372], [1.973, 0.545, 12.824], [1.887, 0.434, 14.561], [7.235, 5.045, 16.21], [9.922, 2.102, 12.628], [3.345, 6.426, 19.125], [9.734, 1.85, 14.377], [3.435, 2.584, 12.847], [4.136, 7.889, 16.778], [2.484, 4.517, 14.731]]}, "run_times": ["melt and quench of 2 cells with the learned potential PET-MAD, 64 runs (153 atoms): 3,004 to 7,152 s each on 4 vCPUs (AMD EPYC).", "r²SCAN relaxation, 128 runs (153 atoms): 80 to 699 s each on 16 vCPUs (AMD EPYC, Intel Xeon).", "HSE06 single point, 4 runs (153 atoms): 375 to 753 s each on 16 vCPUs (AMD EPYC, Intel Xeon)."]}